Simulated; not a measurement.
{"formula": "LaSiAs3", "space_group": "Pna2_1", "property": "surface energy and band edges", "of": {"face": "(0 1 0)", "termination": "As, with Si2As at 0.17 Å beneath it as cut"}, "method": {"name": "r²SCAN on a slab, with HSE06 for the band edges that are marked so", "program": "dft", "known_error": "In our tests on ten faces, ionisation energies were on average 0.4 eV off in HSE06 and 0.8 in r²SCAN, and up to 1.1 and 1.7 too low (MgO), and seven faces' affinities 0.3 and 0.4 eV off on average, and up to 0.9 and 1.2; the surface energy is untested."}, "notes": ["The cut breaks 10.9 Si–As (2.36 to 2.37 Å) bonds per nm², for the two new faces together.", "The slab is bare and stoichiometric. A learned potential (PET-OMat) chose its cut and starting positions, from which r²SCAN relaxed it, with its middle held. A reconstruction may have been missed."], "caution": "The crystal's structure or ground state is in some doubt; see the notes after the results.", "structure": {"cell": {"a": 6.126, "b": 26.546, "c": 5.998}, "sites": [["La", "4a", 0.0185, 0.091, 0.0006], ["La", "4a", 0.0192, 0.4026, 0.5], ["Si", "4a", 0.0642, 0.7942, 0.0808], ["Si", "4a", 0.1101, 0.2916, 0.0789], ["As", "4a", 0.0128, 0.3736, 0.998], ["As", "4a", 0.0234, 0.7888, 0.4718], ["As", "4a", 0.0227, 0.1233, 0.4979], ["As", "4a", 0.0714, 0.2851, 0.4704], ["As", "4a", 0.1993, 0.5021, 0.2139], ["As", "4a", 0.2011, 0.5021, 0.7936]], "relaxed_in": "r²SCAN", "starting_structure": "a calculated one from the Materials Project", "slab": {"atoms": 80, "thickness_A": 53.1, "surface_cell": {"a": 6.0, "b": 6.13, "gamma": 90.0}}}, "values": {"surface_energy_J_per_m2": 0.74, "ionisation_energy_eV": 5.35, "electron_affinity_eV": 5.22, "ionisation_energy_hse06_eV": 5.44, "electron_affinity_hse06_eV": 5.09, "gap_at_face_eV": 0.13, "tensile_surface_stress_averaged_over_directions_N_per_m": 0.6, "outer_atoms_move_out_from_slab_middle_A": {"As": 0.18}}, "ground_state": {"method": "r²SCAN", "program": "dft", "energy_above_hull_meV_per_atom": 5, "magnetic_order": "none"}, "notes_on_the_results": {"notes": ["The remaining notes are on the crystal's structure and ground state.", "Learned potentials relaxed some other structures of this formula and put them higher, and DFT didn't calculate them, so one may still be lower.", "In r²SCAN, a gap as narrow as this crystal's is often half the real one, or less."]}, "run_times": {"this_property": ["The learned potential PET-OMat, first guess at the structure, which DFT may not use (40 atoms): 14 s on 4 vCPUs (AMD EPYC).", "The learned potential PET-OMat, screening and relaxations of candidate slabs, 3 runs (at most 128 atoms): from 2.0 min (1 face) to 6.2 min (12 faces) on 16 vCPUs (AMD EPYC), summing to 11 min.", "r²SCAN relaxation in a fixed cell, 9 runs (cell with vacuum): from 54 s (40 atoms, 16 k-points, 6 steps) to 6.1 min (120 atoms, 14 k-points, 4 steps) on 16 vCPUs (AMD EPYC), summing to 23 min.", "r²SCAN single point, 15 runs: from 17 s (40 atoms, 9 k-points, cell with vacuum) to 9.5 min (120 atoms, 30 k-points, cell with vacuum) on 16 vCPUs (AMD EPYC), summing to 29 min.", "r²SCAN single point with band energies, 4 runs: from 24 s (40 atoms, 25 k-points, bands at 1 k-point) to 8.1 min (120 atoms, 10 k-points, bands at 13 k-points, cell with vacuum) on 16 vCPUs (AMD EPYC), summing to 14 min.", "HSE06 single point with band energies, 3 runs (40 atoms, 9 k-points): from 94 s (bands at 4 k-points) to 2.9 min (bands at 12 k-points) on 32 vCPUs (AMD EPYC), summing to 6.8 min.", "HSE06 single point, 3 runs (cell with vacuum): from 2.3 min (40 atoms, 9 k-points) to 9.8 min (80 atoms, 4 k-points) on 16 vCPUs (AMD EPYC), summing to 19 min.", "Together these used 29 vCPU-hours.", "These runs were for 5 cuts of its faces together."]}}